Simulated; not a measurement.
{"formula": "TiNb3Fe8", "space_group": "R3m", "property": "magnetocrystalline anisotropy and orbital moments", "method": {"name": "r²SCAN with spin–orbit coupling, in the projected form, by second variation, summed by tetrahedra, without the spins' canting", "program": "dft", "known_error": "On 20 ferromagnetic metals in our tests, given their measured structures and orders, it had the measured easy direction for 16 and the anisotropy constant within a factor of two for 10, but another order can reverse its sign. r²SCAN has no unique form for spins that can tilt. On 60 random magnets with small cells, in the DFT code but with smearing, older PAW data and coarser k-meshes, the spin–orbit part in its multicollinear form, which we trust less, differed from the projected form's by a median of 21%, and had the other sign for 6."}, "notes": ["The anisotropy is for 0 K, and includes the dipolar energy. We haven't tested the orbital moments against measurements.", "An element's sites are numbered as they come in the structure.", "The remaining notes are on the crystal's structure and ground state.", "r²SCAN puts the magnetic metals Cr, Fe and Co too low in energy beside many of their compounds, so one that has been made can seem unstable, most of all where that element is among its competing phases.", "A non-collinear magnetic order, of which none was calculated, may be lower.", "r²SCAN can give a metal moments that are too large, or that the real one lacks, and can choose the wrong order."], "caution": "Some of these results are doubtful; see the notes after them.", "values": {"anisotropy_constant_MJ_per_m3": -0.057, "anisotropy_energy_meV_per_magnetic_atom": -0.0072, "easy_plane_at_right_angles_to": "c", "direction_is_clear_of_the_k_point_error": false, "spin_magnetisation_T": 1.17, "orbital_moments_μB": {"spins along c": {"Ti": -0.023, "Nb1": 0.008, "Nb2": 0.01, "Nb3": -0.008, "Fe1": 0.043, "Fe2": 0.045, "Fe3": 0.043, "Fe4": 0.042}, "spins along a": {"Ti": -0.02, "Nb1": 0.003, "Nb2": 0.008, "Nb3": -0.001, "Fe1": 0.043, "Fe2": 0.041, "Fe3": 0.043, "Fe4": 0.043}}}, "structure": {"cell": {"a": 4.86, "c": 23.848}, "sites": [["Ti", "3a", 0, 0, 0], ["Nb", "3a", 0, 0, 0.1254], ["Nb", "3a", 0, 0, 0.4997], ["Nb", "3a", 0, 0, 0.6245], ["Fe", "3a", 0, 0, 0.3124], ["Fe", "3a", 0, 0, 0.8125], ["Fe", "9b", 0.1663, 0.8337, 0.8964], ["Fe", "9b", 0.1667, 0.8333, 0.3951]], "relaxed_in": "r²SCAN", "starting_structure": "a guess, made by putting other elements into another crystal's structure, and relaxing or resizing it with learned potentials"}, "ground_state": {"method": "r²SCAN", "program": "dft", "energy_above_hull_meV_per_atom": 10, "magnetic_order": "ferrimagnetic"}, "notes_on_the_results": {"notes": ["Spin–orbit coupling is added to the collinear state by second variation. In r²SCAN the spin moments within atomic spheres are Ti −0.98, Nb1 −0.23, Nb2 −0.08, Nb3 −0.61, Fe1 2.41, Fe2 2.54, Fe3 2.46, Fe4 2.50 μB. The magnetic atoms are taken to be those of Fe1, Fe2, Fe3 and Fe4.", "The spins come out lying in the plane at right angles to c. Along c they cost 0.0072 meV per magnetic atom more, so K = −0.057 MJ/m³, to within about 0.064 from the k-points and how they are summed. K is too near its error, so which direction is easier isn't settled.", "In meV per magnetic atom, the energy along a less that along c is made of −0.0130 from spin–orbit coupling in second variation with smearing, +0.0062 from removing the smearing and −0.0004 from the dipolar fields between the atoms (without a sample's shape). Half the change in each element's spin–orbit energy is Ti −0.0003, Nb −0.0110, Fe −0.0011. That splits what two elements cause together equally between them, and would add up to the first part if second order were exact.", "Orbital moments are means over a site's atoms, projected on orthogonalised (Löwdin) atomic orbitals, in second variation, and positive where parallel to the atom's spin.", "The anisotropy field 2|K|/M would be 0.123 T, but no field, magnetic hardness or energy product is given as a value, since K's sign isn't settled.", "The dipolar part is summed over the spin density of the run without spin–orbit coupling. It leaves out each atom's field on itself, taking an atom to be all the points that lie nearest to it.", "In its projected form, r²SCAN sees the spin density only along the direction that is being tested, so a tilt of the spins away from that direction has no exchange field. Symmetry lets the spins cant when they lie along some of these directions. The projected form leaves out the energy of that canting, which can exceed the whole anisotropy, and reverse its sign.", "The finest k-mesh has 2,048 points. The directions' energies are summed on it by tetrahedra, which have no smearing but converge more slowly with the k-mesh. The density, the spin and orbital moments and the elements' shares have a Gaussian smearing of 0.1 eV. The PAW data and the cutoff, of 561 eV, are the defaults of the DFT code."]}, "run_times": {"this_property": ["r²SCAN single point (12 atoms, 256 k-points, spin-polarised): 39 s on 4 vCPUs (Intel Xeon).", "NumPy and SciPy, dipolar sum over the spin density: 6 s on 4 vCPUs (Intel Xeon).", "r²SCAN single point with force-theorem magnetic anisotropy, continued from the converged state (12 atoms, 256 k-points, 2,048-point k-mesh for the non-self-consistent bands, spin-polarised): 9.6 min on 4 vCPUs (Intel Xeon).", "Together these used 42 vCPU-minutes."]}}